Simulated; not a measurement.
{"formula": "Ca3Cu2Zn2P4", "space_group": "P-3m1", "property": "lattice thermal conductivity", "of": {"temperature_K": 300}, "method": {"name": "the phonons' Boltzmann equation with three-phonon, four-phonon and isotope scattering, and wave-like tunnelling between branches, on forces from r²SCAN", "program": "The DFT code, phono3py 4.13 and FourPhonon 1.3, with our own scripts for the force constants", "known_error": "In our test of r²SCAN near 300 K on 44 crystals that are bonded in three dimensions, it lay typically 13% above single crystals' measured values and 50% above polycrystals', and one in ten was off by a factor of 2."}, "notes": ["The conductivity is a mean over directions, for the perfect lattice as it is at 0 K, whether or not that survives to this temperature.", "The force constants were fitted to the forces in 92 randomly displaced supercells, without the long-range forces of Born charges, for which the crystal's gap in r²SCAN is too narrow.", "The strongest bonds set the cubic forces' share, which says little of a loosely held atom.", "The carriers' medians are weighted by the heat that each mode carries, and that of the free path needn't be the product of the other two. These medians follow whichever modes still carry the heat, so more scattering can raise them.", "Branches are counted from the lowest at each wavevector.", "The phonons' mesh has 675 wavevectors, and a listed mode's share of the heat is that of all its equivalent wavevectors together. The modes nearest Γ also stand for the longer waves that the mesh misses, so their shares, and those of the lowest frequencies, depend on the mesh.", "Tunnelling between branches is in the conductivity, and is left out of the shares of the heat and of the medians.", "The grains' walls are taken to scatter every phonon. The values by axis within one grain have the bulk crystal's tunnelling.", "An element's sites are numbered in the order in which the structure lists them.", "Wavevectors q are in the reciprocal axes of the conventional cell."], "caution": "The crystal's structure or ground state is in some doubt; see the notes after the results.", "structure": {"cell": {"a": 4.014, "c": 14.674}, "sites": [["Ca", "1a", 0, 0, 0], ["Ca", "2c", 0, 0, 0.268], ["Cu", "2d", "1/3", "2/3", 0.1352], ["Zn", "2d", "1/3", "2/3", 0.562], ["P", "2d", "1/3", "2/3", 0.3903], ["P", "2d", "1/3", "2/3", 0.8658]], "relaxed_in": "r²SCAN", "starting_structure": "a measured one from the Crystallography Open Database"}, "values": {"conductivity_W_per_m_K": 5.8, "conductivity_by_axis_W_per_m_K": {"a": 7.0, "b": 7.0, "c": 3.5}, "isotopically_pure_conductivity_W_per_m_K": 6.0, "conductivity_in_100_nm_grains_W_per_m_K": 3.9, "conductivity_by_axis_within_one_100_nm_grain_W_per_m_K": {"a": 4.9, "b": 4.9, "c": 2.0}, "frequency_below_which_heat_is_carried_in_100_nm_grains_cm-1": {"50%": 86, "90%": 150}, "percent_of_heat_by_the_lowest_three_branches_in_100_nm_grains": 43, "lattice_thermal_diffusivity_mm2_per_s": 2.8, "isochoric_heat_capacity_MJ_per_m3_K": 2.05, "heat_carriers": {"median_free_path_nm": 37, "median_speed_km_per_s": 3.0, "median_lifetime_ps": 12, "percent_of_heat_capacity_that_carries_half_the_heat": 1.2}, "frequency_below_which_heat_is_carried_cm-1": {"50%": 72, "90%": 133}, "percent_of_heat_by_frequency_cm-1": {"0 to 40": 19, "40 to 60": 20, "60 to 80": 19, "80 to 100": 16, "100 to 120": 12, "120 to 140": 5, "140 to 160": 2, "160 to 180": 1, "over 180": 5}, "percent_of_heat_by_branch": {"1": 16, "2": 19, "3": 19, "4": 8, "5": 12, "6": 6, "7 to 33": 20}, "modes_that_carry_the_most_heat": [{"branch": 3, "at": "q = (1/15, 0, 0)", "equivalent_wavevectors": 6, "frequency_cm-1": 42, "speed_km_per_s": 6.3, "lifetime_ps": 35, "percent_of_heat": 7.2}, {"branch": 2, "at": "q = (1/15, 0, 0)", "equivalent_wavevectors": 6, "frequency_cm-1": 25, "speed_km_per_s": 3.8, "lifetime_ps": 45, "percent_of_heat": 3.3}, {"branch": 1, "at": "q = (1/15, 0, 1/3)", "equivalent_wavevectors": 6, "frequency_cm-1": 34, "speed_km_per_s": 3.3, "lifetime_ps": 53, "percent_of_heat": 3.1}, {"branch": 2, "at": "q = (0, 1/15, 1/3)", "equivalent_wavevectors": 6, "frequency_cm-1": 34, "speed_km_per_s": 3.3, "lifetime_ps": 52, "percent_of_heat": 3.0}, {"branch": 5, "at": "q = (1/15, 1/15, 1/3)", "equivalent_wavevectors": 12, "frequency_cm-1": 78, "speed_km_per_s": 5.1, "lifetime_ps": 14, "percent_of_heat": 2.9}, {"branch": 3, "at": "q = (0, 0, 1/3)", "equivalent_wavevectors": 2, "frequency_cm-1": 39, "speed_km_per_s": 5.0, "lifetime_ps": 41, "percent_of_heat": 2.5}, {"branch": 5, "at": "q = (0, 1/15, 1/3)", "equivalent_wavevectors": 6, "frequency_cm-1": 55, "speed_km_per_s": 5.2, "lifetime_ps": 17, "percent_of_heat": 2.4}, {"branch": 1, "at": "q = (1/15, 0, 0)", "equivalent_wavevectors": 6, "frequency_cm-1": 21, "speed_km_per_s": 3.2, "lifetime_ps": 36, "percent_of_heat": 2.0}], "heat_capacity_weighted_anharmonic_linewidth_percent_of_frequency": 1.8, "cubic_forces_at_classical_thermal_displacements_percent_of_harmonic": 21, "four_phonon_percent_of_heat_carrying_phonons_scattering": 6, "tunnelling_percent_of_conductivity": 3}, "ground_state": {"method": "r²SCAN", "program": "dft", "energy_above_hull_meV_per_atom": 0, "magnetic_order": "none"}, "notes_on_the_results": {"notes": ["The conductivity would be 7% higher without four-phonon scattering, and unchanged in the relaxation-time approximation.", "Our own correction for the longest sound waves, which phono3py's mesh samples poorly, gives 12% of the conductivity.", "Tunnelling isn't calculated again for the mean values without four-phonon scattering, with one isotope of each element and in grains, but is held at 0.17 W/(m K).", "By the fitted force constants, the lowest optical mode at Γ is 63 cm⁻¹, moving the atoms mostly perpendicular to c, with 33% of its kinetic energy on Zn, 24% on P (16% on P1), 21% on Cu and 21% on Ca (21% on Ca2); and the lowest mode of the waves that double the cell, at A, is 34 cm⁻¹, moving the atoms mostly perpendicular to c, with 40% of its kinetic energy on Cu, 28% on Ca (15% on Ca2 and 13% on Ca1) and 23% on P (18% on P2). Under 40 cm⁻¹ the fit can be off by tens of cm⁻¹, and can hide a weak instability.", "A separate calculation of its harmonic spectrum, by frozen waves, found no imaginary mode at its own wavevectors.", "The remaining notes are on the crystal's structure and ground state.", "In r²SCAN, a gap as narrow as this crystal's is often half the real one, or less."]}, "run_times": {"this_property": ["Drawing of randomly displaced supercells: 2 s on 4 vCPUs (AMD EPYC).", "r²SCAN single point, 96 runs: from 16 s (33 atoms, 32 k-points) to 71 s (55 atoms, 54 k-points) on 16 vCPUs (AMD EPYC), summing to 52 min.", "phono3py and FourPhonon, phonon Boltzmann transport with three-phonon scattering and randomly sampled four-phonon processes, after a fit of force constants to given forces (11 atoms, 675 three-phonon q-points): 2.4 min on 16 vCPUs (AMD EPYC).", "Together these used 15 vCPU-hours."]}}